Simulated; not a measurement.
{"formula": "SnWF6", "space_group": "C2/c", "property": "magnetic ordering temperature, exchange couplings and magnons", "method": {"name": "r²SCAN+U (U = 3 eV on W) fit to collinear orders' energies, with a classical Monte Carlo", "program": "The DFT code and UppASD 6.0.2", "known_error": "On oxides and fluorides with a U it was mostly too low, and came within a quarter of the measured ordering temperature for 7 of 9 in our first test but only 1 of 11 in a second, where it gave 0.1 to 2 times the measured one, and it was far too high for a ferromagnetic iodide."}, "notes": ["These values belong to the calculated collinear order, which may well not be the real one, and another order would have others.", "The couplings are from the energies of collinear orders, with the relaxed crystal held. 14 runs were made, in cells of up to 32 atoms. The k-meshes have 20 to 50 points.", "The model leaves out anisotropy, which can hold a collinear order against a small gain.", "The Curie–Weiss temperature is much rougher than an ordering temperature, and can have the wrong sign where couplings compete.", "A coupling's neighbours are the number of such pairs that an atom of its first site has, on average.", "With the same couplings, quantum spins S would have mean-field and Curie–Weiss temperatures (S + 1)/S times as large as these classical ones.", "With a U the couplings and magnons may still be too strong. Classical spins order too low, which can hide that in the temperature.", "The values leave out spin–orbit coupling.", "The remaining notes are on the crystal's structure and ground state.", "The gap in r²SCAN+U may be too narrow, but a U on Mo or W can also open a gap in a crystal that is really a metal.", "The magnetic orders were compared without spin–orbit coupling, which is strong on W, and can change which is lowest.", "r²SCAN+U can choose the wrong magnetic order, or give one to a crystal that really has none."], "caution": "Some of these results are doubtful; see the notes after them.", "values": {"curie_temperature_K": null, "mean_field_temperature_K": null, "curie_weiss_temperature_K": -0.57, "model_keeps_the_order": false, "magnon_bandwidth_meV": null, "mean_spins_with_what_they_induce_μB": {"W": 2.0}, "chief_couplings": [{"pair": "W–W", "distance_Å": 5.04, "neighbours": 2, "J_meV": -0.17}, {"pair": "W–W", "distance_Å": 5.61, "neighbours": 4, "J_meV": -0.01}, {"pair": "W–W", "distance_Å": 5.7, "neighbours": 2, "J_meV": 0.08}, {"pair": "W–W", "distance_Å": 5.7, "neighbours": 2, "J_meV": 0.0}, {"pair": "W–W", "distance_Å": 6.31, "neighbours": 2, "J_meV": 0.02}, {"pair": "W–W", "distance_Å": 7.92, "neighbours": 2, "J_meV": 0.03}]}, "structure": {"cell": {"a": 10.221, "b": 5.036, "c": 10.02, "beta": 102.92}, "sites": [["Sn", "4e", 0, 0.2476, 0.25], ["W", "4c", 0.25, 0.25, 0], ["F", "8f", 0.0831, 0.0836, 0.8761], ["F", "8f", 0.1438, 0.4317, 0.498], ["F", "8f", 0.1859, 0.1243, 0.1603]], "relaxed_in": "r²SCAN+U (U = 3 eV on W)", "starting_structure": "a calculated one from the Alexandria database"}, "ground_state": {"method": "r²SCAN+U", "program": "dft", "energy_above_hull_meV_per_atom": 0, "magnetic_order": "ferromagnetic", "kind_of_order_is_decided_in_this_method": false}, "notes_on_the_results": {"notes": ["They are fitted to E = −Σ J e·e over pairs of unit vectors, so a positive J favours parallel spins. There are 6 couplings, out to 7.9 Å, which take in those of longer bonds. The fit misses the energies by 0.00 meV per spin, where those energies span 0.50 meV per spin. One of the orders lies 0.25 meV per spin below the calculated order.", "All of one atom's couplings add up to: W −0.15 meV.", "Cooled in UppASD, the model ends in a spiral or canted state, 0.33 meV per spin below this order. In that state the W–W pairs at 5.04 Å that are parallel in this order have a mean cosine of −1.00, and the W–W pairs at 5.70 Å that are parallel in this order have a mean cosine of 0.00.", "In a classical Monte Carlo (UppASD) the cooled state orders at 0.81 K, against 2.0 K in mean field. Since that state isn't the collinear order that was calculated, neither of its temperatures is given as a value. In one direction its order has next to no stiffness, since its layers or chains are hardly coupled or since couplings cancel, and a lone layer or chain of such spins never quite orders. So the Monte Carlo's figure is only an estimate: the temperature at which the order spreads across the finite sample that was simulated, or across one of its layers. Whether and where the real crystal orders would depend on its anisotropy and on quantum fluctuations, which are left out.", "The remaining notes are on the crystal's structure and ground state.", "The magnetic order is undecided, since the lowest states are too close to rank with confidence.", "The gap depends on the order: in r²SCAN+U and on the same k-points, another state, with opposed spins and no net moment, has a gap that is 0.14 eV wider."]}, "run_times": {"this_property": ["r²SCAN+U single point, 13 runs (spin-polarised): from 8 s (16 atoms, 50 k-points) to 21 s (32 atoms, 24 k-points) on 16 vCPUs, summing to 2.9 min.", "r²SCAN+U single point (16 atoms, 50 k-points, spin-polarised): 14 s on 4 vCPUs (AMD EPYC).", "UppASD, classical Heisenberg Monte Carlo temperature scan with the model's ground state (2 spins and 14 couplings per cell, supercells of some thousands of spins): 32 s on 16 vCPUs (Intel Xeon).", "Together these used 56 vCPU-minutes."]}}